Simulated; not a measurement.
{"formula": "Ra2AgIO6", "space_group": "Fm-3m", "property": "refractive index and optical absorption", "method": {"name": "r²SCAN by independent particles, moved to HSE06's gap, without excitons, local fields, phonons or spin–orbit coupling", "program": "dft", "known_error": "In our tests on 54 crystals with direct gaps over 1.2 eV, it missed the refractive index measured below the gap by 3% on average, while Abbe numbers were about a quarter too high, and absorption near the edge was often only half the measured."}, "notes": ["The onsets share the error of HSE06's gap. In our tests on 80 compounds of Cu or Ag, HSE06 missed the measured gap by 0.35 eV on average, and was usually too narrow.", "The remaining notes are on the crystal's structure and ground state.", "Nearly all the compounds of Ra from which the hull is built are copies of like elements' compounds, so a missing competing phase is likelier than usual.", "r²SCAN puts Cu's and Ag's filled d levels too high, so such a compound's gap is typically 0.8 to 1.5 eV too narrow, and can close."], "caution": "Some of these results are doubtful; see the notes after them.", "values": {"refractive_index_at_long_wavelengths": 2.06, "electronic_permittivity": 4.25, "refractive_index_at_589_nm": 2.16, "abbe_number": null, "onset_of_direct_absorption_at_1_per_μm_eV": 2.38, "onset_above_band_gap_eV": 0.56, "onset_of_direct_absorption_at_10_per_μm_eV": 3.7, "direct_absorption_at_589_nm_per_μm": 0.47, "efficiency_of_an_ideal_solar_cell_0.5_μm_thick_by_direct_absorption_percent": 13.7}, "structure": {"cell": {"a": 8.581}, "sites": [["Ag", "4a", 0, 0, 0], ["Ra", "8c", 0.25, 0.25, 0.25], ["I", "4b", 0.5, 0.5, 0.5], ["O", "24e", 0.2786, 0, 0]], "relaxed_in": "r²SCAN", "starting_structure": "a guess, made by putting other elements into another crystal's structure, with its cell estimated from like compounds, by learned potentials and a fit to DFT's volumes"}, "ground_state": {"method": "r²SCAN", "program": "dft", "energy_above_hull_meV_per_atom": 0, "magnetic_order": "none"}, "notes_on_the_results": {"notes": ["Every transition is moved up by 0.96 eV, which makes the least direct gap 1.82 eV, as in HSE06. That is also its band gap.", "The transition across r²SCAN's least direct gap, at Γ, is forbidden or nearly so: its Kane energy 2|p|²/m is under 0.01 eV. The first transition at that point whose mean Kane energy is 1 eV or more lies 1.57 eV higher.", "Direct absorption that is under 1 per μm, but can still matter in a thick piece, begins at the least direct gap of 1.82 eV.", "Up to 9 eV, the mean ε₂, smoothed by 0.1 eV, has peaks of 2.5 at 4.7 eV and 3.4 at 6.5 eV.", "Light of 589 nm lies above the direct gap, so the index there is the real part of a complex one, which we haven't tested and which can change fast with the wavelength. The index rises by 0.0521 from 656 to 486 nm, for an Abbe number of 22.3, which doesn't count, since the crystal absorbs at or near those wavelengths.", "Sunlight (AM1.5G) offers 19.2 mA/cm² above the band gap of 1.82 eV, of which a film 500 nm thick on a mirror, with no reflection at its front, absorbs 9.9. With only the radiative loss of a perfect absorber with that gap, a film's efficiency would be 13.7%. That is as uncertain as the absorption near the edge.", "The shift exceeds the gap that it corrects, so the strength of the absorption near the edge is uncertain. If p, d or f levels of I form a band edge, spin–orbit coupling mixes them, which can brighten a weak or forbidden transition, though not one that parity forbids.", "The remaining notes are on the crystal's structure and ground state.", "The crystal's relaxation began in space group R-3 with 10 atoms in the primitive cell, and ended within 0.03 Å of the higher symmetry of space group Fm-3m."]}, "run_times": {"this_property": ["HSE06 single point with band energies (10 atoms, 98 k-points, bands at 1 k-point): 33 s on 16 vCPUs (Intel Xeon).", "r²SCAN single point with independent-particle optics, 2 runs (10 atoms, 6×6×6 k-mesh): 32 s (1 k-point for the optics, 24 empty bands) and 30 min (44 empty bands, k·p interpolation between the k-points) on 4 vCPUs (Intel Xeon).", "Together these used 2.2 vCPU-hours."]}}